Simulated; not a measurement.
{"formula": "CsCdVO4", "space_group": "P2_1", "property": "electric field gradients and quadrupole couplings", "method": {"name": "r²SCAN", "program": "dft", "known_error": "In our tests on 74 crystals, 83 quadrupole couplings of various elements lay typically 10% from the measured ones, and within 25% four times in five, though small ones can be far off."}, "notes": ["The gradients are for atoms at rest. Vzz is the tensor's principal value of largest size. A coupling is the size of eQVzz/h, for the isotope's tabulated quadrupole moment Q (Stone, IAEA, INDC(NDS)-0833, 2021). A site's number counts its element's sites in the structure's order.", "The remaining notes are on the crystal's structure and ground state.", "In a chromate or an alkali metal's vanadate, the gap in r²SCAN can be too wide, as four were by 15 to 23% in our tests."], "caution": "Some of these results are doubtful; see the notes after them.", "values": {"sites": {"Cs1": {"Vzz_1e21_V_per_m2": -4.34, "asymmetry": 0.73, "isotope": "133Cs", "quadrupole_coupling_size_MHz": 0.36, "highest_NQR_line_MHz": 0.073}, "Cs2": {"Vzz_1e21_V_per_m2": 7.36, "asymmetry": 0.58, "isotope": "133Cs", "quadrupole_coupling_size_MHz": 0.61, "highest_NQR_line_MHz": 0.126}, "Cd1": {"Vzz_1e21_V_per_m2": -2.26, "asymmetry": 0.81}, "Cd2": {"Vzz_1e21_V_per_m2": 3.6, "asymmetry": 0.84}, "V1": {"Vzz_1e21_V_per_m2": 0.53, "asymmetry": 0.83, "Vzz_axis": "at 76° to its shortest bond (to O)", "isotope": "51V", "quadrupole_coupling_size_MHz": 0.666, "highest_NQR_line_MHz": 0.132}, "V2": {"Vzz_1e21_V_per_m2": 2.81, "asymmetry": 0.51, "Vzz_axis": "at 34° to its shortest bond (to O)", "isotope": "51V", "quadrupole_coupling_size_MHz": 3.53, "highest_NQR_line_MHz": 0.737}, "O1": {"Vzz_1e21_V_per_m2": 4.11, "asymmetry": 0.24, "isotope": "17O", "quadrupole_coupling_size_MHz": 2.55, "highest_NQR_line_MHz": 0.755}, "O2": {"Vzz_1e21_V_per_m2": 2.39, "asymmetry": 0.77, "isotope": "17O", "quadrupole_coupling_size_MHz": 1.48, "highest_NQR_line_MHz": 0.407}, "O3": {"Vzz_1e21_V_per_m2": 3.19, "asymmetry": 0.41, "isotope": "17O", "quadrupole_coupling_size_MHz": 1.97, "highest_NQR_line_MHz": 0.574}, "O4": {"Vzz_1e21_V_per_m2": 3.79, "asymmetry": 0.53, "isotope": "17O", "quadrupole_coupling_size_MHz": 2.35, "highest_NQR_line_MHz": 0.671}, "O5": {"Vzz_1e21_V_per_m2": 4.1, "asymmetry": 0.34, "isotope": "17O", "quadrupole_coupling_size_MHz": 2.54, "highest_NQR_line_MHz": 0.744}, "O6": {"Vzz_1e21_V_per_m2": 4.03, "asymmetry": 0.23, "isotope": "17O", "quadrupole_coupling_size_MHz": 2.49, "highest_NQR_line_MHz": 0.74}, "O7": {"Vzz_1e21_V_per_m2": 3.55, "asymmetry": 0.5, "isotope": "17O", "quadrupole_coupling_size_MHz": 2.2, "highest_NQR_line_MHz": 0.631}, "O8": {"Vzz_1e21_V_per_m2": 3.77, "asymmetry": 0.62, "isotope": "17O", "quadrupole_coupling_size_MHz": 2.33, "highest_NQR_line_MHz": 0.657}}}, "structure": {"cell": {"a": 9.598, "b": 5.837, "c": 9.765, "beta": 90.2}, "sites": [["Cs", "2a", 0.0088, 0, 0.3067], ["Cs", "2a", 0.4931, 0.5469, 0.7987], ["Cd", "2a", 0.1799, 0.9975, 0.9055], ["Cd", "2a", 0.3379, 0.5567, 0.427], ["V", "2a", 0.1978, 0.4987, 0.0978], ["V", "2a", 0.3005, 0.0179, 0.5702], ["O", "2a", 0.0334, 0.5299, 0.1612], ["O", "2a", 0.1955, 0.7852, 0.5474], ["O", "2a", 0.2305, 0.2384, 0.4784], ["O", "2a", 0.2119, 0.6347, 0.9429], ["O", "2a", 0.2343, 0.2122, 0.0773], ["O", "2a", 0.3145, 0.6176, 0.2104], ["O", "2a", 0.3174, 0.0898, 0.7397], ["O", "2a", 0.4592, -0.0675, 0.5032]], "relaxed_in": "r²SCAN", "starting_structure": "a guess, made by putting other elements into another crystal's structure, and relaxing or resizing it with learned potentials"}, "ground_state": {"method": "r²SCAN", "program": "dft", "energy_above_hull_meV_per_atom": 0, "magnetic_order": "none"}, "notes_on_the_results": {"notes": ["By Löwdin's projections, V1's d orbitals hold 3.28 electrons, and dxy + dx²−y² − (dxz + dyz)/2 − dz² is +0.01, with z along the axis of Vzz; V2's d orbitals hold 3.30 electrons, and dxy + dx²−y² − (dxz + dyz)/2 − dz² is +0.06, with z along the axis of Vzz. These counts move charge from anions to cations, so they compare only between sites with like neighbours, and to about 0.03 electron. A positive imbalance makes Vzz more positive, but uneven p orbitals, which aren't counted, often outweigh it.", "Where the asymmetry is near 1, Vzz's sign and axis say little.", "The remaining notes are on the crystal's structure and ground state.", "The crystal's relaxation moved far from the starting structure."]}, "run_times": {"this_property": ["r²SCAN single point with electric field gradients (28 atoms, 72 k-points): 34 s on 16 vCPUs (Intel Xeon).", "r²SCAN single point (28 atoms, 72 k-points): 57 s on 16 vCPUs (Intel Xeon).", "Together these used 24 vCPU-minutes."]}}